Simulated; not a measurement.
{"formula": "Sr(N3)2", "space_group": "Fddd", "property": "the electronic and static permittivities, Born charges and optical vibrations at Γ", "method": {"name": "a repeat of the dielectric response, starting from the crystal as relaxed in r²SCAN", "program": "VASP 6.6.1", "run_in": "r²SCAN", "the_first_calculation_was_run_in": "r²SCAN", "as_run": ["VASP calculated the response to a field from finite fields, and the vibrations at Γ from displacements in r²SCAN, for the crystal as our DFT code relaxed it."], "by_quantity": ["birefringence: r²SCAN, of the electrons alone, at long wavelengths; in size", "refractive index: r²SCAN, of the electrons alone, at long wavelengths"], "the_first_calculation_in_general": "Perturbation theory gives the electronic permittivity and, except in most magnets, the Born charges. Where it can't take the ground state's functional, another stands in. Harmonic vibrations give the ions' part. Against measurements, r²SCAN's electronic permittivity was typically 5% off (HSE06's 2%), at worst 31% high or 66% low, and the top frequency 3%. Across 120 crystals, r²SCAN's static permittivity was typically 4% off below 20, and 21% above. Our DFT code gives the electrons' response and force constants. A repeat uses VASP. Our own scripts take slopes where runs give only forces or Berry phases, impose symmetry and sum rules, find the modes, and apply Gonze and Lee's formulas.", "caveats": ["VASP's response to a field is on a fixed k-mesh, and unlike our DFT code's has no test of its own error."]}, "notes": ["VASP calculated the response to a field from finite fields, and the vibrations at Γ from displacements in r²SCAN, for the crystal as our DFT code relaxed it.", "VASP's response to a field is on a fixed k-mesh, and unlike our DFT code's has no test of its own error. We set its finite fields up to 2.5 times as strong as those from which VASP warns of tunnelling."], "values": {"electronic_permittivity": 2.83, "static_permittivity": 6.2, "refractive_index": 1.682, "birefringence": 0.358, "lowest_optical_vibration_at_Γ_in_cm⁻¹": 57, "highest_vibration_at_Γ_without_the_longitudinal_shift_in_cm⁻¹": 2225, "highest_vibration_at_Γ_with_the_longitudinal_shift_in_cm⁻¹": 2289}, "structure": {"origin_choice": 2, "cell": {"a": 6.108, "b": 11.575, "c": 11.811}, "sites": [["Sr", "8a", 0.125, 0.125, 0.125], ["N", "16g", 0.125, 0.125, 0.5002], ["N", "32h", 0.0201, 0.3089, 0.9985]], "relaxed_in": "r²SCAN", "starting_structure": "a measured one from the Crystallography Open Database"}, "notes_on_the_results": {"notes": ["Electronic permittivity ε∞, with the ions held: 3.38 along a, 2.93 along b and 2.19 along c, with a mean of 2.83. Well below the gap and above the vibrations, the mean gives a refractive index of 1.682, and the birefringence is 0.358.", "Born charges in e, as means over directions: Sr +2.76 (principal values +2.27, +2.79 and +3.22), N1 +1.22 (principal values −0.05, +0.01 and +3.69), N2 −1.30 (principal values −2.73, −0.75 and −0.41).", "Static permittivity, with the ions free and the cell held: 7.76 along a, 6.09 along b and 4.60 along c, with a mean of 6.15. Of the 3.32 that the ions add to the mean, 1.35 comes from the vibration at 179 cm⁻¹ (kinetic energy 52% N and 48% Sr), 0.75 from that at 157 cm⁻¹ (67% N and 33% Sr) and 0.69 from that at 142 cm⁻¹ (56% N and 44% Sr). The polar vibrations' mean frequency, weighted by what each adds and taken over inverse squares, is 170 cm⁻¹. That leaves out those under 142 cm⁻¹, which together add only 0.03.", "Optical vibrations at Γ, without the longitudinal shift, run from 57 to 2225 cm⁻¹, and number 39. The lowest one's kinetic energy is 99% N, and the highest one's 100% N. With the field that a long polar wave brings, the highest frequency in any direction is 2289 cm⁻¹."]}, "run_times": {"this_calculation": ["VASP, r²SCAN finite-field permittivity and Born charges with their ground state (14 atoms, 3×3×3 k-mesh): 18 min on 16 vCPUs (AMD EPYC).", "VASP, r²SCAN forces in one displaced cell for Γ phonons, 11 runs (14 atoms, 45 k-points): 55 s to 2.8 min each on 16 vCPUs, summing to 16 min.", "Together these used 9.0 vCPU-hours."]}}